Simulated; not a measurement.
{"formula": "Na2MgSi5O12", "space_group": "P2/c", "property": "point defect", "of": {"defect": "Al on Si's site", "site": ["Si", "2f", 0.5, 0.8469, 0.25]}, "method": {"name": "HSE06 supercell at one k-point, with the atoms held where r²SCAN left them after a search in PBEsol, and corrected for its size", "program": "VASP 6.6.1, with our DFT code for the band gap and the permittivities, and pydefect 0.10.1 for the correction", "known_error": "Only two deep acceptors' levels were checked, which were 0.06 and 0.13 eV deeper than measured; it binds localised holes less deeply than our study in r²SCAN, by up to 2 eV in the widest gaps."}, "notes": ["Only the nearest neighbours are listed, so longer bonds may be left out.", "The remaining notes are on the crystal's structure and ground state.", "The gap in r²SCAN is typically 20 to 30% too narrow, by our tests."], "caution": "Some of these results are doubtful; see the notes after them.", "structure": {"cell": {"a": 5.272, "b": 8.629, "c": 9.236, "beta": 104.62}, "sites": [["Na", "2e", 0, 0.052, 0.25], ["Na", "2f", 0.5, 0.4571, 0.25], ["Mg", "2e", 0, 0.6553, 0.25], ["Si", "2f", 0.5, 0.8469, 0.25], ["Si", "4g", 0.1989, 0.3351, 0.4628], ["Si", "4g", 0.3182, 0.1515, 0.0448], ["O", "4g", 0.0854, 0.2472, 0.0924], ["O", "4g", 0.1929, 0.4942, 0.9018], ["O", "4g", 0.2606, 0.1558, 0.8621], ["O", "4g", 0.3004, 0.307, 0.6439], ["O", "4g", 0.3168, 0.0151, 0.6243], ["O", "4g", 0.3994, 0.2336, 0.3872]], "relaxed_in": "r²SCAN", "starting_structure": "a measured one from the Crystallography Open Database"}, "values": {"host_band_gap_eV": 7.0, "stable_charges": [0, -1], "further_charges_may_be_stable": true, "transition_levels": [{"charges": "0/-1", "above_valence_band_eV": 0.65, "below_conduction_band_eV": 6.35}]}, "ground_state": {"method": "r²SCAN", "program": "our DFT code", "energy_above_hull_meV_per_atom": 13, "magnetic_order": "none"}, "notes_on_the_results": {"notes": ["Charges from +1 to −1 were calculated, in a supercell of 120 atoms whose images lie 10.1 Å apart. There, at one mean-value k-point, away from Γ, VASP relaxed eleven defect structures with PBEsol, and then, with r²SCAN, the best at each charge that the defect held. A relaxation stops, often at its first step in the second functional, once it is predicted to gain under 4 meV more in the first or 8 meV in the second, and that gain is counted. One that runs out of steps may have up to 50 meV left. The size correction (after Kumagai and Oba) uses a static permittivity of 6.5 to 7.7 by axis. Of three sites it is on the one that is lowest at a charge of −1, by 0.95 and 1.47 eV in PBEsol. Its other charges were started only there, and on another site its levels may differ.", "VASP then ran HSE06 on two of the defect's structures and on the perfect cell, with the atoms held. Those are the states that were stable in r²SCAN or might become so, and the hybrid hasn't tested any other charge. The valence-band top is the perfect cell's highest level, moved by r²SCAN's step from its k-point to the true top, and the gap of 7.0 eV is HSE06's by our DFT code.", "As the Fermi level rises through the gap, the defect's charge goes from 0 to −1. (0/−1) lies 0.65 eV above the valence-band top and 6.35 eV below the conduction-band bottom. No positive state was found to be stable in the gap (but no starting structure put a second hole into the first one's distortion).", "Counting from the valence-band top, the study from r²SCAN's energies, in the same gap, has (0/−1) at 1.56 eV. That study's energy at a charge of 0 isn't plain r²SCAN's, whose self-interaction tends to spread a carrier. The trapped hole's energy is taken from its orbital, as calculated in the same structure without that carrier.", "At a charge of −1, it has 6 O at 1.87 to 1.93 Å, where Si had 6 O at 1.77 to 1.82 Å. At a charge of 0, with one unpaired electron and 89% of the atoms' spin on two O, it has 6 O at 1.86 to 1.94 Å, where Si had 6 O at 1.77 to 1.82 Å.", "With self-interaction taken out, the study in r²SCAN traps a hole 1.56 eV from the valence-band top, at a charge of 0. Methods can differ by half an eV or more on such a carrier, even on one structure.", "HSE06 often makes so wide a gap too narrow, by a few tenths of an eV or, in the widest, by over 2 eV, so levels may lie further from one edge or both than is given, and one just inside the true gap may be missed."]}, "run_times": {"this_property": ["Our DFT code, r²SCAN single point (40 atoms, 24 k-points): 16 s on 4 vCPUs (AMD EPYC).", "Our DFT code, HSE06 single point with band energies (40 atoms, 16 k-points, bands at 1 k-point): 2.4 min on 16 vCPUs (Intel Xeon).", "Our DFT code, r²SCAN single point with band energies (40 atoms, 54 k-points, bands at 4 k-points): 10 s on 16 vCPUs (Intel Xeon).", "Our DFT code, r²SCAN DFPT Γ-point phonons, permittivity and Born charges with their ground state (40 atoms, 24 k-points, further k-points of its own for the field's response): 1.7 min on 16 vCPUs (AMD EPYC).", "pydefect, finite-size charge corrections, 18 runs: 2 to 5 s each on 4 vCPUs, summing to 58 s.", "Its runs, timed or not, include those on the perfect crystal, and the semilocal search for the defect's structures."]}}